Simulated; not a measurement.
{"formula": "Nb12In3Sn", "space_group": "Pmmm", "property": "Bader charges", "method": {"name": "r²SCAN, with Bader's analysis of the density", "program": "our DFT code", "known_error": "In our tests on over 100 crystals, our DFT code's and VASP's mean charges of an element differed by 0.01 e in the median, and by about 0.3 e at most, in perchlorates, where our DFT code's match a calculation with all the electrons."}, "notes": ["A Bader charge is not an oxidation state: in a salt it's usually smaller, and in an alloy it also counts how the atoms share the space.", "Our own script averages the atoms' charges, and gives any maximum of the density on a bond between two like atoms of a non-metal or metalloid to those atoms.", "Electrons between the atoms, as in an electride, count as an atom's unless the density has a maximum there.", "The values leave out spin–orbit coupling."], "caution": "The crystal's structure or ground state is in some doubt; see the notes after the results.", "values": {"mean_charges_e": {"Nb": 0.28, "In": -0.79, "Sn": -0.98}, "mean_basin_volumes_Å3": {"Nb": 17.9, "In": 20.7, "Sn": 22.3}}, "structure": {"cell": {"a": 5.307, "b": 5.309, "c": 10.61}, "sites": [["Nb", "2m", 0, 0.2507, 0], ["Nb", "2n", 0, 0.2513, 0.5], ["Nb", "2s", 0.5, 0, 0.1236], ["Nb", "2s", 0.5, 0, 0.3745], ["Nb", "4x", 0.2503, 0.5, 0.2506], ["In", "1f", 0.5, 0.5, 0], ["In", "2q", 0, 0, 0.2504], ["Sn", "1h", 0.5, 0.5, 0.5]], "relaxed_in": "r²SCAN", "starting_structure": "a calculated one from the Alexandria database"}, "ground_state": {"method": "r²SCAN", "program": "our DFT code", "energy_above_hull_meV_per_atom": 27, "magnetic_order": "ferromagnetic", "kind_of_order_is_decided_in_this_method": false}, "notes_on_the_results": {"notes": ["The remaining notes are on the crystal's structure and ground state.", "The magnetic order is undecided, since the lowest states are too close to rank with confidence. DFT often gives a metal weak moments that the real one lacks, so this one's may not be real.", "The moments vanish in a run with spin–orbit coupling, so the magnetic order that is given may exist only without it."]}, "run_times": {"this_property": ["Our DFT code, r²SCAN single point with Bader charges (16 atoms, 294 k-points, spin-polarised): 68 s on 16 vCPUs (AMD EPYC)."]}}